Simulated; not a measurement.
{"formula": "CsAgHgSe2", "space_group": "Cmme", "property": "Bader charges", "method": {"name": "r²SCAN+rVV10, with Bader's analysis of the density", "program": "our DFT code", "known_error": "In our tests on over 100 crystals, our DFT code's and VASP's mean charges of an element differed by 0.01 e in the median, and by about 0.3 e at most, in perchlorates, where our DFT code's match a calculation with all the electrons."}, "notes": ["A Bader charge is not an oxidation state: in a salt it's usually smaller, and in an alloy it also counts how the atoms share the space.", "Our own script averages the atoms' charges, and gives any maximum of the density on a bond between two like atoms of a non-metal or metalloid to those atoms.", "The values leave out spin–orbit coupling.", "The remaining notes are on the crystal's structure and ground state.", "r²SCAN+rVV10 puts Cu's and Ag's filled d levels too high, so such a compound's gap is typically 0.6 to 1.1 eV too narrow, and can close."], "values": {"mean_charges_e": {"Cs": 0.81, "Ag": 0.2, "Hg": 0.37, "Se": -0.69}, "mean_basin_volumes_Å3": {"Cs": 37.8, "Ag": 24.8, "Hg": 24.0, "Se": 32.7}}, "structure": {"cell": {"a": 6.509, "b": 14.377, "c": 6.498}, "sites": [["Cs", "4g", 0, 0.25, 0.2388], ["Ag", "4c", 0, 0, 0], ["Hg", "4b", 0.25, 0, 0.5], ["Se", "8m", 0, 0.1159, 0.7194]], "relaxed_in": "r²SCAN+rVV10", "starting_structure": "a calculated one from the Alexandria database"}, "ground_state": {"method": "r²SCAN+rVV10", "program": "our DFT code", "energy_above_hull_meV_per_atom": 33, "magnetic_order": "none"}, "run_times": {"this_property": ["Our DFT code, r²SCAN+rVV10 single point with Bader charges (10 atoms, 128 k-points): 40 s on 4 vCPUs (Intel Xeon)."]}}